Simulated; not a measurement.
{"formula": "TiNiSn", "space_group": "F-43m", "property": "the elastic constants, and the bulk, shear and Young's moduli", "method": {"name": "small strains, starting from the crystal as relaxed in optB86b-vdW", "program": "VASP 6.6.1", "run_in": "optB86b-vdW", "as_run": ["VASP strained the relaxed crystal, in optB86b-vdW."], "in_general": "The cell is strained slightly along each independent direction, its atoms are relaxed, and the elastic constants are read from the stresses, in the ground state's own method and magnetic order. The moduli are Hill's means for a dense polycrystal at 0 K. They say how a perfect crystal gives at first, and nothing of when it yields or breaks. Our DFT code, VASP or ABINIT gives the forces and stresses, and our own scripts fit the constants to them. Outside our DFT code they also relax the atoms, and they correct VASP's stress for its cutoff."}, "notes": ["VASP strained the relaxed crystal, in optB86b-vdW."], "values": {"bulk_modulus_in_GPa": 132, "shear_modulus_in_GPa": 71, "Young's_modulus_in_GPa": 180}, "structure": {"cell": {"a": 5.906}, "sites": [["Ti", "4a", 0, 0, 0], ["Ni", "4c", 0.25, 0.25, 0.25], ["Sn", "4b", 0.5, 0.5, 0.5]], "relaxed_in": "optB86b-vdW", "starting_structure": "a calculated one from the Materials Project"}, "notes_on_the_results": {"notes": ["Elastic constants in GPa (atoms relaxed under strains of about 1%): C₁₁ = 232, C₁₂ = 81.9, C₄₄ = 67.8.", "A polycrystal, by Hill's mean: bulk modulus 132 GPa, shear modulus 70.6 GPa, Young's modulus 180 GPa, Poisson's ratio 0.27."]}, "run_times": {"this_calculation": ["The learned potential PET-OMat, finite-difference Hessian to precondition DFT's relaxation, 2 runs (3 atoms): 9 to 11 s each on 4 vCPUs (AMD EPYC).", "VASP, optB86b-vdW relaxation in a fixed cell for the elastic constants, 2 runs (3 atoms, 18×18×18 k-mesh, 2 steps): 6.0 min each on 16 vCPUs (Intel Xeon).", "Together these used 3.2 vCPU-hours."]}}